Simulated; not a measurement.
{"series": "Knocking Si, kicked with any ligands of its own, off Si(100)-(2×1), with one OH and one H on each dimer, and every OH on the same side of the row, along the normal, after a modification (4 in the cell, or 3.4 per nm²)", "what_changes": "the modifier, and with it the site", "about": "These values are gathered from the members' own records, and the series may have further members that aren't given here. A pair of members is compared in the methods that have both. The methods disagree on it if two put it in opposite orders, each by more than any stated margin, and it's otherwise too close to tell if one is within that margin. Signs are counted likewise. A percentage is null where the mean size is within the margin. Agreement between methods doesn't show that they're right.", "quantities": [{"quantity": "the least kick that takes it off, in eV", "methods_and_checks": ["Molecular dynamics in r²SCAN in VASP, on few k-points, with each threshold found to within 3%. Where surfaces are compared, each has one site, chosen for its few bonds to the host, and beside a foreign atom if any is. It needn't be the easiest site. A group's atoms all get the same velocity, and the threshold for a recoil of just one of them could be quite different. A sample was searched again in other functionals. Three thresholds in r²SCAN were checked against electron-beam damage. A threshold's largest part is the energy to free an atom, which was checked by 24 elements' cohesive energies, without zero-point or spin–orbit terms. In r²SCAN those are a mean of 0.36 eV (6%) off, and the differences between elements 0.51 eV (25%), of which 94% have the right sign. The three thresholds meet the marks that were set beforehand, but those differences miss theirs, of 20%, so a comparison between elemental solids is rough."], "members": [{"member": "OH replaced by Cl: SiCl from atom 65, with 3 bonds to Si", "r²SCAN": 9.74}, {"member": "OH replaced by F: SiF from atom 65, with 3 bonds to Si", "note": "After a weaker kick it comes back while moving fast sideways, and might then bounce off.", "r²SCAN": 8.44, "PBEsol": 8.3, "RPBE": 7.57}]}, {"quantity": "the frozen removal energy, in eV", "methods_and_checks": ["In VASP, on few k-points. The energy to take the kicked atoms far away with every atom frozen, theirs and the slab's, as single points on the r²SCAN structure. The slab and the free atoms are each neutral, and each the lowest that a few starting spins led to. The other methods start from r²SCAN's electronic states, and only rVV10 has long-range dispersion. Nothing relaxes, so it's more than a desorption energy. It can't be measured."], "members": [{"member": "OH replaced by Cl: SiCl from atom 65, with 3 bonds to Si", "r²SCAN": 6.29, "r²SCAN+rVV10": 6.53, "PBEsol": 6.25, "RPBE": 5.49, "HSE06": 6.34}, {"member": "OH replaced by F: SiF from atom 65, with 3 bonds to Si", "r²SCAN": 6.39, "r²SCAN+rVV10": 6.57, "PBEsol": 6.39, "RPBE": 5.68, "HSE06": 6.46}], "agreement": {"margin": 0.1, "all methods": {"on_each_member's_sign": {"agree": 2, "disagree": 0}, "on_each_pair's_order": {"agree": 0, "disagree": 0, "too_close_to_tell": 1}}, "r²SCAN+rVV10 against r²SCAN": {"on_each_member's_sign": {"agree": 2, "disagree": 0}, "on_each_pair's_order": {"agree": 0, "disagree": 0, "too_close_to_tell": 1}, "mean_difference": 0.21, "mean_absolute_difference_as_percent_of_the_mean_size": 3.3, "mean_absolute_difference_in_changes_between_members_as_percent_of_their_mean_size": null}, "PBEsol against r²SCAN": {"on_each_member's_sign": {"agree": 2, "disagree": 0}, "on_each_pair's_order": {"agree": 0, "disagree": 0, "too_close_to_tell": 1}, "mean_difference": -0.02, "mean_absolute_difference_as_percent_of_the_mean_size": 0.3, "mean_absolute_difference_in_changes_between_members_as_percent_of_their_mean_size": null}, "RPBE against r²SCAN": {"on_each_member's_sign": {"agree": 2, "disagree": 0}, "on_each_pair's_order": {"agree": 0, "disagree": 0, "too_close_to_tell": 1}, "mean_difference": -0.755, "mean_absolute_difference_as_percent_of_the_mean_size": 11.9, "mean_absolute_difference_in_changes_between_members_as_percent_of_their_mean_size": null}, "HSE06 against r²SCAN": {"on_each_member's_sign": {"agree": 2, "disagree": 0}, "on_each_pair's_order": {"agree": 0, "disagree": 0, "too_close_to_tell": 1}, "mean_difference": 0.06, "mean_absolute_difference_as_percent_of_the_mean_size": 0.9, "mean_absolute_difference_in_changes_between_members_as_percent_of_their_mean_size": null}}}]}